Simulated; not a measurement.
{"formula": "Ni3Zn2Ga", "space_group": "P-3m1", "property": "orbital make-up of the electronic states", "method": {"name": "r²SCAN, with Löwdin's projections of the states", "program": "our DFT code", "known_error": "In our tests on 61 crystals, our DFT code and VASP agreed within 0.05 eV on a centre and 1 point on a share nine times in ten, but another choice of orbitals often changes a share by 10 to 60% of itself, and typically moves a centre by 0.1 eV, or by 0.3 for an early metal's d and 0.7 for a metal's p."}, "notes": ["Our DFT code projects the states on free atoms' orbitals, made orthogonal by Löwdin's method, and our own script averages over energy, so counts and shares are approximate.", "A shell's centre is the mean energy of the middle 80% of its filled states, over all its element's atoms, and its marks are the means around their 10% and 90% points. Its count includes its share of the bonds, so a formally empty shell has one too.", "In our tests against measurement (in arXiv:1505.05245 and arXiv:2007.11150), r²SCAN put the d states of Zn and Cd 1.6 to 3.2 eV too high.", "Energies are from the Fermi level, and states are counted down to −12 eV, or −17 for Zn 3d, Ga 4s and Ga 4p. A shell may have gaps between its marks, so its centre is a mean and needn't be a level. Weight in a distant band can pull a mark far out, and the centre too.", "Densities of states are of both spins, and are converged to about 5%, except beside narrow peaks and in dips. Those at the Fermi level are averaged over about 0.1 eV, so beside a steep edge they take in its tail.", "The rest of the states lies in shells that aren't named, such as most elements' outer s, or in no orbital, as between the atoms. Most metals' empty p shells aren't projected on, so their neighbours' counts and shares take in part of that weight."], "values": {"filled_shells": {"Ni 3d": {"electrons_per_atom": 9.0, "centre_eV": -1.96, "lower_mark_eV": -3.6, "upper_mark_eV": -1.0}, "Zn 3d": {"electrons_per_atom": 10.0, "centre_eV": -7.57, "lower_mark_eV": -7.9, "upper_mark_eV": -6.9}, "Ga 4s": {"electrons_per_atom": 1.3, "centre_eV": -7.7, "lower_mark_eV": -10.2, "upper_mark_eV": -3.9}, "Ga 4p": {"electrons_per_atom": 3.0, "centre_eV": -4.32, "lower_mark_eV": -8.0, "upper_mark_eV": -1.3}}, "states_at_the_fermi_level_per_eV_per_atom": 0.55, "mean_states_per_eV_per_atom_in_ranges_from_the_fermi_level": {"−1.5 to 0 eV": 1.1, "−0.3 to 0 eV": 0.72, "0 to 0.3 eV": 0.46, "0 to 1.5 eV": 0.33}, "shares_at_the_fermi_level_percent": {"Ni 3d": 65, "Ga 4p": 13, "Ga 4s": 2, "Zn 3d": 1, "the rest": 19}, "states_at_the_fermi_level_per_eV_per_atom_of_its_element": {"Ni 3d": 0.72, "Zn 3d": 0.012, "Ga 4s": 0.054, "Ga 4p": 0.43}}, "structure": {"cell": {"a": 4.041, "c": 4.955}, "sites": [["Ni", "1a", 0, 0, 0], ["Ni", "2d", "1/3", "2/3", 0.3411], ["Zn", "2d", "1/3", "2/3", 0.842], ["Ga", "1b", 0, 0, 0.5]], "relaxed_in": "r²SCAN", "starting_structure": "a calculated one from the Alexandria database"}, "ground_state": {"method": "r²SCAN", "program": "our DFT code", "energy_above_hull_meV_per_atom": 5, "magnetic_order": "none"}, "notes_on_the_results": {"notes": ["Within 1.5 eV of the Fermi level the density of states, per eV and atom and averaged over about 0.1 eV, is highest (3.45) at −1.35 eV. It stays above half of that from −2.12 to −1.18 eV, which reaches beyond those 1.5 eV. Within 1.5 eV of the Fermi level it is lowest (0.22) at the upper end of that range."]}, "run_times": {"this_property": ["Our DFT code, r²SCAN single point with density of states (6 atoms, 700 k-points, 4,693-point k-mesh for the density of states): 19 s on 4 vCPUs (AMD EPYC)."]}}